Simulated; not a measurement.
{"step": "CCCC* → 2 C2*", "face": "NbSi₂(10-12)", "about": "Part of a survey of atoms and small clusters of C, B, Si and P, some with N or O, which a precursor or co-reactant might leave in the thermal atomic layer deposition of NbSi2 on itself. The slab was cut from the crystal at rev-vdW-DF2's lattice (a = 4.810, c = 6.607 Å), and is 7.6 Å thick, with its lowest 52% of atoms held and Si outermost. In rev-vdW-DF2 it had the lowest surface energy, by only 1 to 3%, of 24 endings of 6 low-index faces that aren't polar, each in its smallest cell, at chemical potentials midway between those of the film's equilibria with its two neighbouring solids. In rev-vdW-DF2's tests of this slab with Cl, CO and an adatom, a finer k-mesh than the energies' moved an energy of adsorption by up to 0.006 eV (0.5%), a wider cell (where the site was the same) by 0.01 eV (1.0%), and more held layers by 0.03 eV (2.5%), where the percentages are of those energies' mean size.", "method": "Plane-wave PAW DFT in our DFT code. rev-vdW-DF2 made the structures and vibrations, from starts that learned potentials proposed, and r²SCAN+rVV10, optB88-vdW and RPBE are single points on those structures. optB88-vdW is close kin to rev-vdW-DF2, so their agreement shows little, and RPBE has no dispersion, so it binds large fragments too weakly. A star marks what is adsorbed. Each fragment is alone in its cell on a clean face, where a film that grows is crowded and rough. Energies are electronic, with no zero-point energy unless they say so. The slab is Nb27Si60, with its lowest 45 atoms held, in a cell of 1.53 nm² by 22.5 Å, with a dipole correction. Its k-mesh is 2×2 shifted for structures and 3×3 shifted for energies, which are extrapolated from a Gaussian smearing of 0.2 eV. Each energy had a search for lower electronic states. rev-vdW-DF2's also tested for a magnet, and the other methods have spin only where it found one. Wavenumbers are with the slab held still, so by the reduced mass the stretch of a bond to one of its atoms is too low, by up to about half where that atom is much the lighter. Reactants and products are each at their lowest found, and apart, from runs that aren't among those timed here. Atoms count as bonded within 1.22 times the sum of their covalent radii plus 0.1 Å, and hollows of different stacking aren't told apart.", "search": "The learned potential PET-MAD began 18 scans and 40 guesses with the bonds half made, and refined the lowest, which it also tried at 24 other places. Another learned potential climbed from 32 copies of the lowest tops. DFT tried 1 of the lowest paths, and a lower one may exist. Moves between sites and conformers are taken to be faster than the step. One calculator jumped between all these structures, which is the likely cause of any warning on its trajectory's energy.", "known_errors": ["Against 15 barriers of small molecules on Ru, Rh, Ir and NiAl, derived from measurements (three are those of functionals that match molecular beams, one of them RPBE), the mean absolute error was 0.41 eV (46% of the mean size) in rev-vdW-DF2, 0.50 (55%) in r²SCAN+rVV10, 0.35 (39%) in optB88-vdW and 0.16 (18%) in RPBE. On average rev-vdW-DF2 put the 7 from the gas 0.56 eV (77%) too low, the 5 splittings on the surface 0.29 eV (31%) too low and the 3 recombinations 0.28 eV (22%) too high. In rev-vdW-DF2, 29 differences between them of over 0.2 eV (0.87 on average) were 58% off, and 86% had the right sign. So rev-vdW-DF2 missed our pass mark (0.2 eV and 25%, with differences under 50% off and 85% right in sign). RPBE met it. Trends between faces are barely tested. No measured case had a halogen, a precursor or a large ligand, or was on Mo or a silicide.", "No measured case had B, Si, P, a bare cluster or a C–C scission, and the error in an energy of formation grows with each atom.", "A random 162 steps were searched again on PET-MAD alone, about three times as hard and from another seed. In rev-vdW-DF2 its top was over 0.1 eV lower (about 14% of a typical barrier) in 24, and that much higher in 11. Only 10 of the lower ones were converged saddles that lead to the products, and those were at most 0.5 eV lower.", "As a test of the program alone, VASP made r²SCAN+rVV10 single points on the same structures for 1099 steps of smaller fragments without spin. Its barriers differed from our DFT code's by a mean 0.004 eV (0.6% of their mean size), and by at most 0.03."], "outcome": "The top is a saddle that was converged on DFT's forces, with a negative curvature along its mode. DFT relaxations from its two sides gave the structures before and after it. Those could stop at 0.05 eV/Å, so either may be a shelf and no true minimum.", "top_above_the_reactants_eV": {"rev-vdW-DF2": 1.36, "r²SCAN+rVV10": 1.47, "optB88-vdW": 1.33, "RPBE": 1.38, "range": "0.14 eV, 10% of their mean size (0.14 eV without RPBE)"}, "reaction_energy_eV": {"rev-vdW-DF2": 0.98, "r²SCAN+rVV10": 1.05, "optB88-vdW": 1.01, "RPBE": 0.9, "range": "0.15 eV, 15% of their mean size (0.07 eV without RPBE)", "signs": "agree"}, "rates": {"about": "By transition-state theory, at kT/h over the highest in free energy of the top and the two sides, with no tunnelling, diffusion or count of equivalent paths. Where two fragments meet, a constant is per site, and is to be multiplied by both coverages. The adsorbate's atoms vibrate harmonically on a rigid slab, with imaginary modes and those under 50 cm⁻¹ raised to that, which understates the entropy of what is loosely bound.", "°C": [200, 300, 400], "forward": {"rev-vdW-DF2_zero_point_change_to_the_top_eV": -0.08, "rev-vdW-DF2_prefactor_over_the_top_at_300_°C_per_s": "1.7e+13", "log10_rate_constant_per_s": {"rev-vdW-DF2": [-0.6, 1.9, 3.7], "r²SCAN+rVV10": [-1.7, 1.0, 2.9], "optB88-vdW": [-0.2, 2.3, 4.0], "RPBE": [-0.8, 1.8, 3.5], "range": [1.5, 1.3, 1.1], "range_without_RPBE": [1.5, 1.3, 1.1]}}, "backward": {"rev-vdW-DF2_zero_point_change_to_the_top_eV": 0.02, "rev-vdW-DF2_prefactor_over_the_top_at_300_°C_per_s": "2.1e+12", "log10_rate_constant_per_s": {"rev-vdW-DF2": [8.1, 8.8, 9.3], "r²SCAN+rVV10": [7.8, 8.5, 9.1], "optB88-vdW": [8.8, 9.4, 9.8], "RPBE": [7.0, 7.9, 8.5], "range": [1.8, 1.5, 1.3], "range_without_RPBE": [1.0, 0.9, 0.7]}}}, "in_rev-vdW-DF2": {"apart": {"CCCC*": "C to 1 Nb and 2 Si (×2); C to 1 Nb and 1 Si; C to 2 Nb", "C2*": "C to 2 Nb and 1 Si (×2)"}, "along_the_path": {"before": {"eV_against_the_top_on_the_structures_mesh": -1.35, "parting_C2–C3_Å": 1.48, "bonded": "C to 1 Nb and 2 Si (×2); C to 1 Nb and 1 Si; C to 2 Nb"}, "top": {"eV_against_the_top_on_the_structures_mesh": 0.0, "parting_C2–C3_Å": 2.29, "bonded": "C to 1 Nb and 2 Si (×2); C to 1 Nb and 1 Si; C to 2 Nb"}, "after": {"eV_against_the_top_on_the_structures_mesh": -0.09, "parting_C2–C3_Å": 2.7, "bonded": "C to 1 Nb and 2 Si (×2); C to 1 Nb and 1 Si; C to 2 Nb"}}, "at_the_top": {"bonds_to_the_slab_Å": {"C1–Si(s)": [1.87, 1.9], "C1–Nb(s)": [2.44], "C2–Si(s)": [1.8], "C2–Nb(s)": [2.33], "C3–Nb(s)": [2.23, 2.23], "C4–Si(s)": [1.86, 1.96], "C4–Nb(s)": [2.35]}, "own_bonds_Å": {"C1–C2": 1.34, "C3–C4": 1.38}, "bader_charge_e": -4.3, "bader_charges_e": {"C1": -1.34, "C2": -0.96, "C3": -0.59, "C4": -1.41}, "work_function_eV": {"clean": 4.98, "with_it": 4.89}, "d_band_centre_of_the_bonded_atoms_when_clean_eV": 0.6, "largest_move_of_a_slab_atom_Å": 0.59, "wavenumbers_cm-1": "352i 346 358 402 429 464 532 593 674 718 1215 1430", "structure_Å": "C1 0.00 0.00 0.35; C2 1.11 -0.75 0.39; C3 2.84 0.73 0.12; C4 2.00 1.82 0.24; Nb(s) 1.43 0.44 -1.58; Si(s) -1.42 -0.73 -0.62; Si(s) 0.04 1.90 0.32; Si(s) 2.20 -2.05 -0.21; Nb(s) 4.31 -0.54 -0.99; Si(s) 2.50 3.38 -0.63"}}, "run_times": ["a search for a fragment's poses with the learned potential PET-MAD (91 atoms): 403 s on 16 vCPUs (Intel Xeon).", "a search for a step's saddles with the learned potential PET-MAD (91 atoms): 1,088 s on 16 vCPUs (AMD EPYC).", "rev-vdW-DF2 search for a saddle and its ends in our DFT code, with the learned potential PET-MAD choosing the steps (91 atoms): 831 s on 16 vCPUs (Intel Xeon).", "rev-vdW-DF2 relaxation of a slab in our DFT code (87 atoms): 33 s on 16 vCPUs (AMD EPYC).", "rev-vdW-DF2 single point on a slab in our DFT code, with a search for lower electronic states, 3 runs (87 to 91 atoms): 16 to 861 s each on 16 vCPUs (AMD EPYC, Intel Xeon).", "r²SCAN+rVV10 single point on a slab in our DFT code, with a search for lower electronic states, 2 runs (87 to 91 atoms): 126 to 173 s each on 16 vCPUs (AMD EPYC, Intel Xeon).", "optB88-vdW single point on a slab in our DFT code, with a search for lower electronic states, 2 runs (87 to 91 atoms): 36 to 111 s each on 16 vCPUs (AMD EPYC, Intel Xeon).", "RPBE single point on a slab in our DFT code, with a search for lower electronic states, 2 runs (87 to 91 atoms): 31 to 52 s each on 16 vCPUs (AMD EPYC).", "searches for saddles and their ends with a learned potential, and not DFT (91 atoms): 14 s on one shared H100.", "rev-vdW-DF2 force constants of an adsorbate by finite differences in our DFT code (91 atoms): 489 s on 16 vCPUs (Intel Xeon)."]}